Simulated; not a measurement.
{"material": "AlN with Mg on 12.5% of the cation sites and Si on 12.5% of the cation sites, stress-free", "wanted": "its permittivity, stiffness and piezoelectric constants", "series": ["AlN with 6 Mg on cation sites and 6 X on cation sites, in a cell of 48 formula units, stress-free: the element X changes", "AlN with n Mg on cation sites and n Si on cation sites, in a cell of 48 formula units, stress-free: the number n changes", "AlN with 6 X on cation sites and 6 Si on cation sites, in a cell of 48 formula units, stress-free: the element X changes"], "method": "Plane-wave PAW DFT in our DFT code, at 0 K, in a neutral periodic cell of 48 formula units, Al36Mg6Si6N48, with a smooth cutoff centred at 570 eV (510 in HSE06). Structures were searched with the learned potential PET-MAD, and relaxed on the forces of r²SCAN+rVV10. The cations are in one fixed quasi-random arrangement. The cell's a and c are relaxed, and it keeps its hexagonal shape. Values in r²SCAN, PBEsol, LDA and HSE06 are each relaxed again in that functional, on its own lattice. Gaps are between the last filled and the first empty level on four k-points that include Γ, after a search for lower electronic states. Optical permittivities and Born charges are by perturbation theory, on k-points that our DFT code refines. The ions' harmonic response, the stiffness and the Berry phases are by finite differences on the k-point (¼, ¼, ¼), and in HSE06 on those four points.", "definitions": "Permittivities are relative and at fixed strain, stiffnesses are at fixed field, and piezoelectric constants are the proper ones. All are those of one domain, with no part from moving walls, hopping defects or a change of phase. Axis 3 is c, from a cation to the anion that it bonds along c, and the tensors are averaged about it. d33f = e33/C33 and e31f = e31 − e33·C13/C33 are a clamped film's, kt² = e33²/(e33² + ε₀·ε33·C33), and the sound speed is the longitudinal one at open circuit. The effective polar frequency is that at which one vibration with all the Born charges' strength would give the ions' part of the permittivity. The shifts are means along axis 3, for a field or a strain along it, and linearity is tested only there. Coordinations are Hoppe's effective ones.", "known_errors": ["Mean errors of r²SCAN+rVV10 against measurements at room temperature, with marks that were set beforehand: undoped wurtzites' stiffness, 5% on 15 values (mark 10%); undoped wurtzites' piezoelectric constants, 17% on 6 values (mark 20%); undoped wurtzites' static permittivity, 8% on 5 values (mark 15%); AlScN's stiffness, 5% on 14 values (mark 10%) and 8% on 6 changes with doping (mark 50%); AlScN's piezoelectric constants e, 10% on 11 values (mark 20%) and 22% on 2 changes with doping (mark 50%); AlScN's piezoelectric constants d, 13% on 7 values (mark 30%); d33 in wurtzite alloys other than AlScN, 57% on 4 values (mark 30%), which misses; their gain in d33, 37% on 6 changes with doping (mark 50%); AlN alloys' coupling, 36% on 7 values (mark 30%) and 65% on 2 changes with doping (mark 50%), which misses; AlN alloys' sound speed, 6% on 5 values (mark 7%) and 20% on 3 changes with doping (mark 50%); AlN alloys' static permittivity, 19% on 8 values (mark 20%); wurtzites' optical permittivity, 12% on 11 values (mark 10%) and 37% on 5 changes with doping (mark 50%), which misses.", "For AlN and its alloys alone, the sizes were off by these amounts: static permittivity −35 to +15% (9 values); constants e −13 to +24% (14 values); constants d −22 to +28% (9 values); coupling −4 to +94% (7 values); stiffness −16 to +14% (19 values); optical permittivity −6 to −3% (3 values).", "Most alloys' measured values are films' or resonators', and laboratories differ by up to about half, so that error may not all be the method's. Strained films, GaN's piezoelectric constants and hosts other than AlN, GaN and ZnO weren't checked against measurements.", "Against denser k-meshes, in three alloys, the semilocal permittivities, stiffnesses and e33 moved by 0.2% at most, and the shears' e by under 2%.", "In 8 polar cells VASP, along our DFT code's patterns of shifts, differed on average by 12.6% in the ions' part of ε33, 1.2% in e33 and 0.3% in C33.", "In 12 nitride alloys, the standard deviation between two or three quasi-random arrangements was 0 to 8% in e33, 1 to 12% in d33f and 0 to 5% in ε33."], "phases": {"wurtzite": {"static_permittivity_33": {"r²SCAN+rVV10": 9.37, "r²SCAN": 9.4, "PBEsol": 10.06, "LDA": 9.79, "HSE06": 9.36}, "static_permittivity_11": {"r²SCAN+rVV10": 8.05, "r²SCAN": 8.08, "PBEsol": 8.6, "LDA": 8.38, "HSE06": 8.02}, "optical_permittivity_33": {"r²SCAN+rVV10": 4.43, "r²SCAN": 4.41, "PBEsol": 4.84, "LDA": 4.74, "HSE06": 4.34}, "optical_permittivity_11": {"r²SCAN+rVV10": 4.23, "r²SCAN": 4.22, "PBEsol": 4.6, "LDA": 4.5, "HSE06": 4.16}, "e33_C_per_m2": {"r²SCAN+rVV10": 1.48, "r²SCAN": 1.43, "PBEsol": 1.55, "LDA": 1.62, "HSE06": 1.49}, "e31_C_per_m2": {"r²SCAN+rVV10": -0.58, "r²SCAN": -0.56, "PBEsol": -0.62, "LDA": -0.65, "HSE06": -0.58}, "e15_C_per_m2": {"r²SCAN+rVV10": -0.32, "r²SCAN": -0.3, "PBEsol": -0.35, "LDA": -0.37, "HSE06": -0.32}, "d33_pm_per_V": {"r²SCAN+rVV10": 5.6, "r²SCAN": 5.3, "PBEsol": 6.5, "LDA": 6.5, "HSE06": 5.7}, "d31_pm_per_V": {"r²SCAN+rVV10": -2.3, "r²SCAN": -2.2, "PBEsol": -2.7, "LDA": -2.7, "HSE06": -2.3}, "d15_pm_per_V": {"r²SCAN+rVV10": -2.7, "r²SCAN": -2.6, "PBEsol": -3.3, "LDA": -3.4, "HSE06": -2.8}, "d33f_pm_per_V": {"r²SCAN+rVV10": 4.2, "r²SCAN": 4.05, "PBEsol": 4.78, "LDA": 4.77, "HSE06": 4.25}, "e31f_C_per_m2": {"r²SCAN+rVV10": -1.03, "r²SCAN": -0.98, "PBEsol": -1.12, "LDA": -1.18, "HSE06": -1.04}, "thickness_coupling_kt2_percent": {"r²SCAN+rVV10": 7.0, "r²SCAN": 6.5, "PBEsol": 7.7, "LDA": 8.2, "HSE06": 7.1}, "C33_GPa": {"r²SCAN+rVV10": 353, "r²SCAN": 352, "PBEsol": 325, "LDA": 341, "HSE06": 350}, "C11_GPa": {"r²SCAN+rVV10": 381, "r²SCAN": 379, "PBEsol": 352, "LDA": 370, "HSE06": 380}, "C12_GPa": {"r²SCAN+rVV10": 135, "r²SCAN": 131, "PBEsol": 130, "LDA": 138, "HSE06": 135}, "C13_GPa": {"r²SCAN+rVV10": 106, "r²SCAN": 103, "PBEsol": 104, "LDA": 111, "HSE06": 107}, "C44_GPa": {"r²SCAN+rVV10": 115, "r²SCAN": 116, "PBEsol": 104, "LDA": 109, "HSE06": 115}, "sound_speed_along_c_km_per_s": {"r²SCAN+rVV10": 10.83, "r²SCAN": 10.81, "PBEsol": 10.47, "LDA": 10.62, "HSE06": 10.79}, "gap_eV": {"r²SCAN+rVV10": 3.6, "r²SCAN": 3.6, "PBEsol": 2.93, "LDA": 3.16, "HSE06": 4.4}, "lattice_constants_A": {"r²SCAN+rVV10": [3.114, 4.981], "r²SCAN": [3.118, 4.989], "PBEsol": [3.123, 4.993], "LDA": [3.098, 4.952], "HSE06": [3.115, 4.978]}, "what_explains_them_in_r²SCAN+rVV10": {"c_over_a": 1.6, "mean_u": 0.382, "least_and_most_buckling_of_a_column_A": [0.43, 0.69], "volume_per_cation_site_A3": 20.91, "density_g_per_cm3": 3.239, "by_element": {"Al": {"coordination": 3.9, "bond_A": 1.884, "bader_charge_e": 2.5, "born_charge_11_33_e": [2.55, 2.7], "shift_against_N_pm_per_MV_per_cm": 0.22, "shift_against_N_pm_per_percent_of_strain": 0.91}, "Si": {"coordination": 3.9, "bond_A": 1.774, "bader_charge_e": 3.15, "born_charge_11_33_e": [3.1, 3.18], "shift_against_N_pm_per_MV_per_cm": 0.17, "shift_against_N_pm_per_percent_of_strain": 0.68}, "Mg": {"coordination": 3.9, "bond_A": 2.027, "bader_charge_e": 1.69, "born_charge_11_33_e": [1.81, 1.97], "shift_against_N_pm_per_MV_per_cm": 0.25, "shift_against_N_pm_per_percent_of_strain": 1.32}, "N": {"coordination": 3.8, "bond_A": 1.875, "bader_charge_e": -2.48, "born_charge_11_33_e": [-2.52, -2.67]}}, "largest_shear_stress_that_the_held_shape_leaves_GPa": 0.5, "effective_polar_frequency_11_33_per_cm": [656, 609], "ions'_part_of_the_permittivity_33": {"linear": 4.94, "between fields of ±1 MV/cm": 4.94}, "with_the_ions_clamped": {"e33_C_per_m2": -0.41, "C33_GPa": 468}, "ions'_part_of_e33_C_per_m2": {"linear": 1.89, "between strains of ±0.5%": 1.89}}, "second_code": {"method": "VASP 6.6.1, in r²SCAN+rVV10 at 600 eV on a shifted 2×2×2 k-mesh, from its own forces, stresses and Berry phases at our DFT code's structure, with the ions free only along our DFT code's patterns of shifts", "ions'_part_of_the_permittivity_33": {"our DFT code": 4.94, "VASP": 4.83}, "e33_C_per_m2": {"our DFT code": 1.48, "VASP": 1.51}, "C33_GPa": {"our DFT code": 353, "VASP": 355}}}}, "changes": {"from": "AlN, stress-free", "the wurtzite phase's static permittivity along c": {"r²SCAN+rVV10": 0.22, "r²SCAN": 0.23, "PBEsol": 0.27, "LDA": 0.26, "HSE06": 0.21, "methods_agree_on_the_sign": "yes"}, "the wurtzite phase's e33, in C/m²": {"r²SCAN+rVV10": -0.03, "r²SCAN": -0.03, "PBEsol": -0.04, "LDA": -0.02, "HSE06": -0.04, "methods_agree_on_the_sign": "yes"}, "the wurtzite phase's d33 with its plane clamped, in pm/V": {"r²SCAN+rVV10": 0.28, "r²SCAN": 0.24, "PBEsol": 0.3, "LDA": 0.34, "HSE06": 0.23, "methods_agree_on_the_sign": "yes"}, "the wurtzite phase's thickness coupling kt², in %": {"r²SCAN+rVV10": 0.2, "r²SCAN": 0.1, "PBEsol": 0.1, "LDA": 0.3, "HSE06": 0.0, "methods_agree_on_the_sign": "too close to tell"}, "the wurtzite phase's C33, in GPa": {"r²SCAN+rVV10": -31, "r²SCAN": -32, "PBEsol": -29, "LDA": -30, "HSE06": -31, "methods_agree_on_the_sign": "yes"}}, "r²SCAN+rVV10_structure_of_the_wurtzite_phase": {"cell_A": [[9.341, 0.0, 0.0], [0.0, 10.786, 0.0], [0.0, 0.0, 9.962]], "fractional_positions": {"Al": "0.9993 0.9948 0.9997; 0.1694 0.2517 0.9991; 0.0014 0.1664 0.2501; 0.1643 0.4144 0.2517; 0.0015 0.9987 0.5018; 0.1681 0.2498 0.5022; 0.0004 0.1668 0.7492; 0.1647 0.4163 0.7449; 0.0008 0.4983 0.9979; 0.9959 0.6648 0.2515; 0.1684 0.9202 0.2518; 0.0003 0.5021 0.5034; 0.1594 0.7515 0.5016; 0.9995 0.6681 0.7495; 0.1653 0.9123 0.7510; 0.3326 0.1658 0.2479; 0.4986 0.4180 0.2488; 0.4981 0.2496 0.5018; 0.3295 0.4998 0.0013; 0.5002 0.7457 0.9964; 0.5021 0.9220 0.2530; 0.5045 0.7517 0.4997; 0.5012 0.9119 0.7524; 0.8336 0.2527 0.9968; 0.6661 0.1669 0.2509; 0.6655 0.0003 0.5023; 0.8330 0.2462 0.5024; 0.6633 0.1695 0.7484; 0.8336 0.4166 0.7481; 0.6706 0.4984 0.9982; 0.8307 0.7520 0.9969; 0.8301 0.9207 0.2546; 0.6660 0.5004 0.5015; 0.8348 0.7527 0.5027; 0.6699 0.6668 0.7480; 0.8347 0.9179 0.7510", "Si": "0.1685 0.7470 0.0001; 0.4997 0.2565 0.0028; 0.3341 0.6615 0.2507; 0.3301 0.4979 0.5000; 0.8358 0.4160 0.2535; 0.6690 0.6648 0.2541", "Mg": "0.3376 0.9986 0.9903; 0.3332 0.9999 0.5026; 0.3359 0.1664 0.7491; 0.5003 0.4171 0.7471; 0.3327 0.6704 0.7455; 0.6657 0.0018 0.9954", "N": "0.9982 0.9990 0.1906; 0.1642 0.2531 0.1902; 0.9998 0.1677 0.4387; 0.1714 0.4243 0.4395; 0.0006 0.0016 0.6919; 0.1543 0.2557 0.6874; 0.0010 0.1650 0.9436; 0.1661 0.4192 0.9402; 0.9900 0.4952 0.1941; 0.1756 0.7405 0.1872; 0.9964 0.6640 0.4373; 0.1544 0.9083 0.4345; 0.9979 0.5019 0.6915; 0.1530 0.7517 0.6850; 0.0085 0.6673 0.9510; 0.1561 0.8970 0.9468; 0.3343 0.9984 0.2004; 0.5033 0.2551 0.1852; 0.3328 0.1812 0.4336; 0.4911 0.4266 0.4385; 0.3318 0.9863 0.7068; 0.5107 0.2477 0.6808; 0.3447 0.1863 0.9563; 0.4997 0.4170 0.9619; 0.3297 0.5070 0.1952; 0.5013 0.7317 0.1980; 0.3312 0.6577 0.4304; 0.5117 0.9090 0.4368; 0.3216 0.4973 0.6695; 0.5141 0.7488 0.6821; 0.3231 0.6665 0.9552; 0.5051 0.8993 0.9375; 0.6683 0.0030 0.1999; 0.8329 0.2631 0.1927; 0.6670 0.1700 0.4379; 0.8341 0.4159 0.4304; 0.6695 0.0017 0.6938; 0.8341 0.2509 0.6915; 0.6574 0.1879 0.9430; 0.8361 0.4189 0.9404; 0.6786 0.5038 0.1991; 0.8214 0.7450 0.1936; 0.6700 0.6640 0.4286; 0.8338 0.9168 0.4435; 0.6801 0.5060 0.6843; 0.8348 0.7504 0.6916; 0.6684 0.6608 0.9420; 0.8432 0.9108 0.9380"}}, "run_times": ["one phase's search with PET-MAD, and its r²SCAN+rVV10 relaxations in our DFT code, 2 runs (96 atoms): 154 to 184 s each on 8 vCPUs (AMD EPYC).", "r²SCAN+rVV10 relaxations and responses to fields and strains, for 1 phase, in our DFT code (96 atoms): 827 s on 16 vCPUs (AMD EPYC).", "the phases relaxed again in r²SCAN, in our DFT code, with steps from PET-MAD (96 atoms): 55 s on 8 vCPUs (AMD EPYC).", "r²SCAN relaxations and responses to fields and strains, for 1 phase, in our DFT code (96 atoms): 539 s on 16 vCPUs (AMD EPYC).", "the phases relaxed again in PBEsol, in our DFT code, with steps from PET-MAD (96 atoms): 52 s on 8 vCPUs (AMD EPYC).", "PBEsol relaxations and responses to fields and strains, for 1 phase, in our DFT code (96 atoms): 499 s on 16 vCPUs (AMD EPYC).", "the phases relaxed again in LDA, in our DFT code, with steps from PET-MAD (96 atoms): 45 s on 8 vCPUs (AMD EPYC).", "LDA relaxations and responses to fields and strains, for 1 phase, in our DFT code (96 atoms): 420 s on 16 vCPUs (AMD EPYC).", "HSE06 relaxations and responses to fields and strains, for 1 phase, in our DFT code (96 atoms): 113 s on one H200."]}